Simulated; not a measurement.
{"formula": "Co3CuN", "space_group": "Pm-3m", "property": "electric field gradients and quadrupole couplings", "method": {"name": "r²SCAN", "program": "dft", "known_error": "In our tests on 74 crystals, none a known magnet or with a U, 83 quadrupole couplings lay typically 10% from the measured ones, but small ones can be far off, and in four salts with nearly degenerate d orbitals Fe's Mössbauer splittings were mostly 1.6 to 3 times too large."}, "notes": ["The gradients are for atoms at rest. Vzz is the tensor's principal value of largest size. A coupling is the size of eQVzz/h, for the isotope's tabulated quadrupole moment Q (Stone, IAEA, INDC(NDS)-0833, 2021).", "The gradients are those of the magnetic state, whose order, uneven filling of the orbitals or slight distortion can give a site a gradient or an asymmetry that the structure's symmetry forbids. Where it makes a site's atoms differ, the largest is given. An NQR line leaves out the hyperfine field of that order, which would split it.", "The remaining notes are on the crystal's structure and ground state.", "r²SCAN can give a metal moments that are too large, or that the real one lacks, and can choose the wrong order.", "r²SCAN puts the magnetic metals Cr, Fe and Co too low in energy beside many of their compounds, so this crystal's energy above the hull may be too high."], "values": {"sites": {"Co": {"Vzz_1e21_V_per_m2": -3.69, "asymmetry": 0.0, "Vzz_axis": "along ⟨100⟩ (towards a neighbouring N)", "isotope": "59Co", "quadrupole_coupling_size_MHz": 37.5, "highest_NQR_line_MHz": 8.03}, "Cu": {"Vzz_1e21_V_per_m2": 0.0}, "N": {"Vzz_1e21_V_per_m2": 0.0}}}, "structure": {"cell": {"a": 3.722}, "sites": [["Co", "3c", 0, 0.5, 0.5], ["Cu", "1a", 0, 0, 0], ["N", "1b", 0.5, 0.5, 0.5]], "relaxed_in": "r²SCAN", "starting_structure": "a calculated one from the Materials Cloud three-dimensional crystals database, as copied in the data set Massive Atomic Diversity"}, "ground_state": {"method": "r²SCAN", "program": "dft", "energy_above_hull_meV_per_atom": 51, "magnetic_order": "ferromagnetic"}, "notes_on_the_results": {"notes": ["Among the atoms of Co, Vzz lies along 3 different directions.", "By Löwdin's projections, Co's d orbitals hold 7.73 electrons, and dxy + dx²−y² − (dxz + dyz)/2 − dz² is +0.29, with z along the axis of Vzz. These counts move charge from anions to cations, so they compare only between sites with like neighbours, and to about 0.03 electron. A positive imbalance makes Vzz more positive, but uneven p orbitals, which aren't counted, often outweigh it."]}, "run_times": {"this_property": ["r²SCAN single point with electric field gradients, 2 runs (5 atoms, spin-polarised): 32 s (3,456 k-points) and 58 s (8,788 k-points) on 4 vCPUs (AMD EPYC).", "r²SCAN single point (5 atoms, 13×13×13 k-mesh, spin-polarised): 21 s on 4 vCPUs (AMD EPYC).", "Together these used 7.4 vCPU-minutes."]}}